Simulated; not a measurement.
{"formula": "Sr2Zn3SnGe4", "space_group": "P-4m2", "property": "optical response and colour of a metal", "method": {"name": "r²SCAN", "program": "dft", "known_error": "In our tests on 21 metals, its reflectance near 633 nm missed the measured one by 4 percentage points in the median, but by 19 to 28 in copper, TiN and AuAl₂, and in an earlier test by 38 in VN."}, "notes": ["The spectrum is that of independent particles, without local fields or spin–orbit coupling. The free electrons' damping isn't calculated, but taken as 0.1 eV. The transitions between bands are smeared by 0.1 eV, and their lifetimes, which would smooth peaks and dips, are left out.", "A reflectance is a flat surface's at normal incidence, and the colour is that of its mirror reflection in daylight. They and ε are means over polarisations. The film is free-standing and has that mean ε, and the sunlight is AM1.5G. The sphere is far smaller than the wavelength, and a value for a range is a mean over photon energy. The dip is the lowest clear local minimum from 390 to 750 nm, and its place is only rough.", "The lowest plasmon is taken as the first energy at which ε₁ rises through zero with an ε₂ under 2, or under 5 if that zero is sharp. The strongest peak of energy loss can lie far higher. Over 8 eV ε₁ often grazes zero, so the plasmon can be many eV wide, and another zero could have counted. Its energy hasn't been tested against measurement."], "values": {"unscreened_plasma_energy_of_free_electrons_eV": 5.48, "least_unscreened_plasma_energy_over_polarisations_eV": 0.66, "polarisation_of_plasmon_and_onset": "across c", "lowest_plasmon_eV": 13.16, "interband_onset_eV": null, "reflectance_percent": {"450 nm": 58, "550 nm": 56, "633 nm": 57, "650 nm": 57}, "permittivity_at_633_nm": {"ε1": 3.6, "ε2": 21}, "dip_in_reflectance": {"wavelength_nm": 490, "reflectance_percent": 55}, "interband_ε2": {"0.5 eV": 15, "0.75 eV": 10, "1 eV": 14, "1.25 eV": 20, "1.5 eV": 20, "2 eV": 21, "3 eV": 19, "5 eV": 6.4}, "colour_CIELAB": {"L*": 80, "a*": 2, "b*": -1, "C*": 2}, "sunlight_absorbed_by_an_opaque_piece_percent": 40, "daylight_through_a_10_nm_film_percent": 20, "width_of_hyperbolic_range_eV": 0.7, "absorption_of_a_small_sphere_in_water_um2_per_um3": {"400 to 700 nm": 12, "700 to 1350 nm": 4.5}, "mean_interband_ε2_from_800_to_2500_nm": 15}, "structure": {"cell": {"a": 4.603, "c": 10.401}, "sites": [["Sr", "2g", 0, 0.5, 0.2659], ["Zn", "1a", 0, 0, 0], ["Zn", "2g", 0, 0.5, 0.6201], ["Sn", "1b", 0.5, 0.5, 0], ["Ge", "1c", 0.5, 0.5, 0.5], ["Ge", "1d", 0, 0, 0.5], ["Ge", "2g", 0, 0.5, 0.8603]], "relaxed_in": "r²SCAN", "starting_structure": "a calculated one from the Alexandria database"}, "ground_state": {"method": "r²SCAN", "program": "dft", "energy_above_hull_meV_per_atom": 82, "magnetic_order": "none"}, "notes_on_the_results": {"notes": ["The free electrons' plasma energy is 5.48 eV (6.7 across c and 0.7 along c). The plasmon is given for light polarised across c, where the crystal conducts best. With the transitions between bands, the lowest plasmon lies at 13.16 eV, where that polarisation's ε₁ rises through zero and ε₂, with the free electrons' part, is 0.36.", "Up to 8 eV, the mean ε₂ of the transitions between bands has a local peak of 23 at 2.7 eV. For light polarised across c, the ε₂ of the transitions between bands is already over 1 at 0.3 eV, the lowest energy that is looked at, so no onset is given. A clear window, in which it stays under 1 just above the plasmon, is looked for only where the plasmon lies under 5 eV.", "At 633 nm, by axis, ε is −5.6 + 21i across c and 22 + 23i along c. Depending on the polarisation, it reflects 60% across c and 52% along c, a contrast of 8 points.", "The absorption of a small sphere of it in water has no strong, clear peak between 0.5 and 5 eV, but rises to 68 μm² per μm³ by 5 eV. The sphere's plasmon needs ε₁ near −3.5 and a small ε₂.", "From 0.3 eV, the lowest energy that is looked at, to 1.00 eV the crystal is hyperbolic: ε₁ is negative for one polarisation and positive for another, and in both larger in size than ε₂. The loss matters least at 0.60 eV, where ε is −107 + 33i across c and 27 + 7.7i along c. Its upper end is set by the negative ε₁, and just beyond it ε is −19 + 20i across c."]}, "run_times": {"this_property": ["r²SCAN single point with independent-particle optics (10 atoms, 294 k-points, 147-point k-mesh for the optics, 138 bands, k·p interpolation between the k-points): 1.7 min on 4 vCPUs (AMD EPYC)."]}}